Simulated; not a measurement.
{"formula": "In3AlN4", "space_group": "Cm", "property": "point defect", "of": {"defect": "interstitial N"}, "method": {"name": "HSE06 supercell at one k-point, with the atoms held where r²SCAN left them after a search in PBEsol, and corrected for its size", "program": "VASP 6.6.1, with our DFT code for the band gap and the permittivities, and pydefect 0.10.1 for the correction", "known_error": "This sort of defect wasn't checked systematically, but donors' levels deeper than 0.1 eV were 0.3 eV from measured ones on average, and anion vacancies' 0.5 eV."}, "notes": ["Charges from +3 to −3 were calculated, in a supercell of 72 atoms whose images lie 10.3 Å apart. There, at one mean-value k-point, away from Γ, VASP relaxed 25 defect structures with PBEsol, and then, with r²SCAN, the best at each charge that the defect held. A relaxation stops, often at its first step in the second functional, once it is predicted to gain under 4 meV more in the first or 8 meV in the second, and that gain is counted. One that runs out of steps may have up to 50 meV left. The size correction (after Kumagai and Oba) uses a static permittivity of 11.2 to 12.2 by axis.", "Each charge's spin was chosen in PBEsol, at a k-point that splits degenerate levels, so a higher one may be the true one. Only its likeliest places were calculated, so a lower one may have been missed. Only the nearest neighbours are listed, so longer bonds may be left out."], "caution": "Some of these results are doubtful; see the notes after them.", "structure": {"cell": {"a": 12.596, "b": 3.421, "c": 5.952, "beta": 117.86}, "sites": [["In", "2a", 0, 0, 0], ["In", "2a", 0.2424, 0, 0.9055], ["In", "2a", 0.4867, 0, 0.4897], ["Al", "2a", 0.7442, 0, 0.4169], ["N", "2a", 0.1964, 0, 0.2227], ["N", "2a", 0.4326, 0, 0.0973], ["N", "2a", 0.6818, 0, 0.6555], ["N", "2a", 0.9157, 0, 0.5901]], "relaxed_in": "r²SCAN", "starting_structure": "an ordered model of a disordered alloy, made by putting other elements into a structure from the Materials Project or the Crystallography Open Database and relaxing it with the learned potential PET-OMat"}, "values": {"host_band_gap_eV": 1.41, "stable_charges": null, "transition_levels": [{"charges": "+2/0", "above_valence_band_eV": null, "below_conduction_band_eV": null}]}, "ground_state": {"method": "r²SCAN", "program": "our DFT code", "energy_above_hull_meV_per_atom": 69, "magnetic_order": "none"}, "notes_on_the_results": {"notes": ["VASP then ran HSE06 on four of the defect's structures and on the perfect cell, with the atoms held. Those are the states that were stable in r²SCAN or might become so, and the hybrid hasn't tested any other charge. The valence-band top is the perfect cell's highest level, moved by r²SCAN's step from its k-point to the true top, and the gap of 1.4 eV is HSE06's by our DFT code.", "The study in r²SCAN has these doubts. A separate search, for the crystal's doping limits, found this defect lower, with a formation energy at the valence-band top of 1.25 eV at a charge of +1. So which charges are stable isn't settled, nor is any level or energy that this undercuts. The hybrid ran only on its structures, so a level beside a charge of +2, +1 and 0 isn't settled here either.", "As the Fermi level rises through the gap, the defect's charge seems to go from +2 to 0. (+2/0) isn't settled, and came out 1.13 eV above the valence-band top and 0.29 eV below the conduction-band bottom. It takes more than one electron at once, but there the charge +1 lies 0.07 eV higher, so near that a negative U isn't shown. No negative state was found to be stable in the gap.", "Counting from the valence-band top, the study from r²SCAN's energies, in the same gap, has (+2/0) at 1.10 eV. Not all of that study's levels are settled.", "At a charge of 0, with one unpaired electron and 59% of the atoms' spin on one N, it has 1 N at 1.41 Å, and one N atom has moved 0.8 Å away from it. At a charge of +2, with one unpaired electron and 85% of the atoms' spin on two N, it has 1 N at 1.21 Å.", "At a charge of +2, HSE06 leaves a force of 2.6 eV/Å, net of any in the perfect cell, on an atom, so that state might gain up to some tenths of an eV by relaxing.", "Not every starting structure settled in the search for a distortion that traps an electron at a charge of +1, so a lower state at a charge of 0 may have been missed.", "The remaining notes are on the crystal's structure and ground state.", "At its size, the gap in r²SCAN is typically 20 to 40% too narrow, by our tests, and can be under half the real one."]}, "run_times": {"this_property": ["Our DFT code, r²SCAN single point (8 atoms, 80 k-points): 5 s on 4 vCPUs (AMD EPYC).", "Our DFT code, HSE06 single point (8 atoms, 135 k-points): 39 s on 16 vCPUs (AMD EPYC).", "Our DFT code, r²SCAN single point with band energies (8 atoms, 225 k-points, bands at 4 k-points): 9 s on 4 vCPUs (AMD EPYC).", "Our DFT code, r²SCAN DFPT Γ-point phonons, permittivity and Born charges with their ground state (8 atoms, 384 k-points, 384-point k-mesh for the density and further k-points of its own for the field's response): 61 s on 16 vCPUs (AMD EPYC).", "pydefect, finite-size charge corrections, 39 runs: 2 to 3 s each on 4 vCPUs, summing to 85 s.", "Its runs, timed or not, include those on the perfect crystal, and the semilocal search for the defect's structures."]}}